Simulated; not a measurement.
{"formula": "NiSb2F12", "space_group": "P-1", "property": "refractive index and optical absorption", "method": {"name": "r²SCAN+U+rVV10 by independent particles, moved to HSE06's gap, without excitons, local fields, phonons or spin–orbit coupling", "program": "dft", "known_error": "We have no test on magnets, and in our tests on 54 other crystals with direct gaps over 1.2 eV, it missed the refractive index measured below the gap by 3% on average."}, "notes": ["In a magnet one shift for all transitions is crude, and those within an ion's own shell, which colour many such crystals, are missing. Local fields would lower the index and the absorption most for light polarised perpendicular to its layers. In our tests on four layered semiconductors, that index less the one within the layers was 0.2 to 0.6 too high, so a large birefringence may be half the real one, and a small one many times too small or of the wrong sign. If p, d or f levels of Sb form a band edge, spin–orbit coupling mixes them, which can brighten a weak or forbidden transition, though not one that parity forbids, and can shrink the spread between polarisations.", "The onsets share the error of HSE06's gap. In our tests on 44 magnetic insulators of 3d metals, HSE06 missed the measured gap, mostly an edge of absorption, by 0.7 eV on average, and was usually too wide.", "The remaining notes are on the crystal's structure and ground state.", "In our tests on five chlorides and bromides, the gap in r²SCAN with a U was up to 1.5 eV too narrow. We have tested no fluoride, whose gap may be several eV too narrow.", "r²SCAN+U+rVV10 can choose the wrong magnetic order, or give one to a crystal that really has none."], "structure": {"cell": {"a": 4.903, "b": 5.337, "c": 8.485, "alpha": 74.49, "beta": 89.78, "gamma": 62.97}, "sites": [["Ni", "1a", 0, 0, 0], ["Sb", "2i", 0.2624, 0.511, 0.7343], ["F", "2i", -0.0019, 0.7331, 0.8727], ["F", "2i", 0.0371, 0.2588, 0.4479], ["F", "2i", 0.0665, 0.2615, 0.8018], ["F", "2i", 0.4585, 0.7454, 0.0594], ["F", "2i", 0.4545, 0.7465, 0.7143], ["F", "2i", 0.4595, 0.7462, 0.3692]], "relaxed_in": "r²SCAN+U+rVV10 (U = 2.4 eV on Ni)", "starting_structure": "a guess, made by putting other elements into another crystal's structure, and relaxing or resizing it with learned potentials"}, "values": {"refractive_index_at_long_wavelengths": 1.51, "electronic_permittivity": 2.29, "refractive_index_at_589_nm": 1.53, "birefringence_at_long_wavelengths": 0.006, "birefringence_at_589_nm": 0.006, "abbe_number": 66, "onset_of_direct_absorption_at_1_per_μm_eV": 6.3, "onset_above_band_gap_eV": 0.46, "onset_of_direct_absorption_at_10_per_μm_eV": 6.79, "direct_absorption_at_589_nm_per_μm": 0, "efficiency_of_an_ideal_solar_cell_0.5_μm_thick_by_direct_absorption_percent": 0.0}, "ground_state": {"method": "r²SCAN+U+rVV10", "program": "dft", "energy_above_hull_meV_per_atom": 0, "magnetic_order": "antiferromagnetic"}, "notes_on_the_results": {"notes": ["Every transition is moved up by 0.97 eV, which makes the least direct gap 5.85 eV, as in HSE06. That is also its band gap, to within 0.02 eV.", "The transition across r²SCAN+U+rVV10's least direct gap is forbidden or nearly so: its Kane energy 2|p|²/m is under 0.01 eV. The first transition at that point whose mean Kane energy is 1 eV or more lies 0.72 eV higher.", "Direct absorption that is under 1 per μm, but can still matter in a thick piece, begins at the least direct gap of 5.85 eV.", "Some polarisation reaches 1 per μm at 6.28 eV, and at 6.49 eV all of them do, a spread of 0.21 eV. The first polarisation lies at 44° from b and the last at 8° from c, 86° apart.", "Up to 13 eV, the mean ε₂, smoothed, has peaks of 1.4 at 8.2 eV, 1.2 at 10.7 eV and 1.6 at 11.7 eV."]}, "run_times": {"this_property": ["HSE06 single point with band energies (30 atoms, 16 k-points, bands at 6 k-points, spin-polarised): 64 s on 16 vCPUs (AMD EPYC).", "r²SCAN+U+rVV10 single point with independent-particle optics, 2 runs (30 atoms, 128 k-points, spin-polarised): 1.7 min (1 k-point for the optics, 64 empty bands) and 55 min (94 empty bands) on 16 vCPUs (AMD EPYC).", "Together these used 15 vCPU-hours."]}}